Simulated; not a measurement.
{"material": "amorphous SiO₂/largely crystalline HfO₂ with an oxide layer of 50% Sc and 50% Zr", "family": "dipole layers between amorphous silica and largely crystalline hafnia", "design": {"dopant": "Sc", "codopant": "Zr", "share": 50}, "added_cations_1e14_per_cm2": {"Sc": 3.63, "Zr": 3.63}, "method": "Learned potentials made this structure. NEP89 quenched the two films, and PET-MAD relaxed them, and then, with every mass set to 25 u, melted the middle of the stack at 5000 K, held it at 3200 K for 4.5 ps, cooled it to 1400 K in 9 ps and then to 100 K, and relaxed it. r²SCAN at 500 eV (PAW, Γ point, dipole correction) then relaxed it for up to 12 steps, towards 0.12 eV/Å. Atoms tagged 0 stayed where the potentials put them, and those tagged 2 moved as one body. The undoped stacks' and crystalline oxides' values were calculated beforehand in the DFT code, with the same PAW files. A threshold shift is the vacuum step of a blank, which is the same stack with a layer of HfO₂, less this stack's.", "check_against_measurements": "This method missed its check: for six elements, differences between mean shifts were 0.32 V off, where 0.25 was allowed and predicting no change gives 0.44. That supports a large change's direction, and not its size. The other quantities are unchecked. Measured with Sc alone, in other stacks: −0.05 V for a whole film of its oxide, with fixed charge taken out (Adachi et al., ECS Transactions 11(4), 157, 2007). No measured shift was compared for Zr.", "limits": "There is no silicon channel, gate metal or fixed charge, and the layer was put at the interface by hand. The potentials have no explicit long-range electrostatics. PET-MAD's energies favour large dipoles more than r²SCAN's do, so it probably exaggerates differences between layers. The slab's free faces can set its gap. The melt's height is fixed by an assumed volume for each oxide, which the added thickness mostly repeats.", "note": "This is one small glass. Its step scatters from glass to glass by 0.6 to 1.2 V, depending on the layer, so only the mean of many is a prediction. A state's shares are as the DFT code divides it among the atoms, and another division would give other shares.", "zero_of_the_shifts": "The blank only adds HfO₂ to HfO₂, which should shift nothing, yet its vacuum step lies 0.26 ± 0.05 V from that of the stack with no layer, for an unknown cause. So the zero of these shifts is unsure by about that much, and those from the blank were mostly more negative than the measured ones. This layer's mean shift is negative from the blank and positive from the stack with no layer, so the calculation doesn't show which way it moves a threshold.", "threshold_shift_of_all_cells_V": {"mean": -0.01, "standard_error": 0.059, "cells": 127, "mean_from_the_stack_with_no_layer": 0.251}, "r2SCAN": {"vacuum_step_hafnia_less_silica_eV": -1.321, "slab_gap_eV": 4.074, "highest_filled_state_shares": {"O": 0.95, "Si": 0.0, "Hf": 0.05, "Zr": 0.0, "Sc": 0.0}, "lowest_empty_state_shares": {"O": 0.39, "Si": 0.01, "Hf": 0.36, "Zr": 0.23, "Sc": 0.02}, "threshold_shift_V": 0.352, "largest_force_left_eV_per_angstrom": 0.104, "dopants": {"Sc": {"effective_coordination_number": 5.7, "oxygen_bond_angstrom": 2.13, "share_of_its_oxygens_on_Si": 0.32, "share_of_its_oxygens_on_Hf": 0.59}, "Zr": {"effective_coordination_number": 4.78, "oxygen_bond_angstrom": 2.031, "share_of_its_oxygens_on_Si": 0.41, "share_of_its_oxygens_on_Hf": 0.41}}, "Si_O_Si_bridges": 42, "oxygens_on_one_Si": 12, "O_O_bonds": 0}, "structure_from_the_learned_potentials": {"cell_angstrom": [10.5, 10.5, 29.0], "elements": "O O O Si O O Si O O Si Si Si O O Si Si O Si O Si O Si Si Si O O Si O Si O O O Si Si O O Si O O Si O O Si O O O O O O O O O O Si O Si Si O O Si O O O O O O O O Si O O O O Hf Hf O O O O O O O O Hf Hf O O Hf O O O Hf O O O O Hf Hf O O O O Hf O Hf O O O Hf O Hf Hf O O O O O Hf Hf Hf O O O Hf Hf O O Hf O Hf O O O Hf O Hf O O O O Hf O Hf O Zr O Sc Sc O Sc O Zr O O Zr O O O Sc O Zr O O O O O", "tags": "0110111100111100010000100000110111010111101111010000110011100111100010102121122122212112121111111122221112222122121112211221221112222211211222111111111111111111111111", "positions_angstrom": [[9.99, 1.163, 5.348], [7.49, 0.238, 11.314], [4.815, 7.318, 14.185], [6.334, 0.602, 7.138], [10.414, 7.723, 9.175], [7.562, 4.97, 13.243], [8.173, 4.085, 12.071], [0.681, 9.034, 11.236], [8.33, 4.993, 7.841], [7.31, 4.896, 9.105], [0.053, 1.73, 9.26], [4.545, 8.451, 9.961], [9.001, 9.549, 9.661], [0.595, 2.795, 10.348], [10.016, 8.405, 7.729], [2.273, 7.023, 6.958], [2.165, 5.665, 6.06], [7.102, 7.474, 10.921], [5.89, 4.426, 8.424], [10.462, 2.546, 6.137], [2.137, 4.033, 8.13], [7.879, 7.685, 5.915], [3.445, 4.268, 11.805], [8.198, 4.75, 6.224], [9.816, 9.944, 7.228], [5.176, 10.099, 6.586], [4.969, 8.501, 6.808], [7.59, 0.715, 6.12], [7.985, 0.272, 9.781], [7.077, 6.416, 9.7], [8.616, 7.689, 7.352], [8.234, 7.604, 14.753], [0.614, 4.163, 11.204], [9.853, 8.461, 10.479], [2.608, 6.528, 8.483], [7.689, 4.107, 10.478], [9.007, 10.452, 5.903], [1.874, 4.218, 12.218], [3.503, 4.717, 10.246], [0.682, 1.604, 14.723], [9.739, 1.115, 14.117], [3.49, 7.952, 6.364], [4.751, 6.883, 12.62], [8.668, 7.755, 11.36], [8.967, 1.548, 9.593], [2.6, 0.185, 11.872], [8.546, 9.016, 5.151], [9.771, 4.39, 12.023], [6.987, 0.029, 8.503], [0.841, 7.789, 7.008], [8.214, 6.169, 5.381], [1.482, 3.083, 5.777], [4.042, 7.524, 11.276], [2.556, 10.127, 16.011], [6.249, 7.796, 6.07], [5.566, 3.624, 7.026], [2.296, 5.169, 9.263], [2.69, 8.578, 15.73], [1.069, 0.46, 9.537], [2.477, 4.132, 6.545], [10.492, 2.224, 7.72], [7.886, 2.597, 12.604], [6.099, 8.71, 10.505], [3.18, 9.362, 9.806], [4.235, 5.347, 12.703], [5.664, 2.043, 7.338], [4.088, 3.887, 6.397], [4.992, 8.235, 8.397], [1.88, 10.002, 10.598], [6.736, 4.058, 5.977], [0.924, 5.328, 10.112], [9.41, 3.754, 5.794], [3.545, 0.39, 21.835], [9.07, 0.416, 19.754], [2.133, 5.646, 22.32], [10.218, 5.67, 20.108], [2.501, 7.659, 18.089], [8.754, 2.148, 23.799], [8.756, 9.144, 23.801], [2.457, 5.801, 19.982], [1.018, 0.397, 22.034], [6.269, 3.898, 22.035], [0.696, 9.147, 23.846], [6.781, 5.66, 18.016], [10.049, 0.396, 23.427], [0.01, 7.255, 18.308], [2.559, 10.469, 17.684], [2.134, 9.146, 22.32], [5.509, 5.615, 16.218], [8.754, 5.648, 23.802], [8.159, 4.04, 18.319], [9.357, 3.924, 19.907], [7.649, 2.062, 20.072], [7.816, 0.139, 18.063], [7.557, 5.82, 20.086], [0.367, 3.919, 18.299], [3.642, 7.44, 19.731], [6.869, 2.221, 18.14], [8.797, 7.391, 21.842], [3.504, 9.144, 23.793], [8.797, 0.392, 21.844], [0.695, 2.147, 23.848], [0.908, 9.089, 18.318], [2.358, 9.195, 20.105], [1.397, 5.757, 18.165], [6.27, 0.399, 22.034], [3.544, 3.894, 21.837], [1.016, 3.896, 22.032], [4.797, 7.396, 23.422], [7.996, 5.485, 16.307], [7.385, 9.147, 22.327], [2.132, 2.147, 22.319], [7.647, 9.121, 20.207], [5.943, 2.147, 23.848], [2.876, 2.766, 17.418], [10.257, 2.122, 19.998], [10.158, 9.165, 19.9], [4.797, 0.395, 23.42], [10.049, 3.896, 23.426], [1.274, 2.11, 18.367], [5.434, 9.097, 16.697], [1.019, 7.396, 22.034], [6.27, 7.398, 22.036], [4.34, 3.902, 16.863], [4.797, 3.896, 23.421], [5.944, 5.646, 23.849], [5.244, 7.043, 18.498], [6.351, 9.134, 18.568], [0.309, 2.505, 16.03], [7.384, 2.148, 22.326], [3.502, 2.144, 23.79], [3.504, 5.648, 23.791], [0.697, 5.645, 23.846], [10.049, 7.396, 23.426], [5.384, 0.717, 18.62], [9.046, 7.325, 19.812], [3.546, 7.392, 21.835], [4.124, 2.839, 12.096], [0.007, 0.524, 18.139], [8.794, 3.895, 21.844], [7.384, 5.647, 22.328], [5.944, 9.149, 23.848], [3.702, 0.277, 19.67], [5.581, 2.257, 16.357], [5.708, 0.349, 15.655], [1.914, 2.104, 13.849], [9.235, 0.438, 16.286], [6.874, 6.252, 14.521], [7.862, 7.539, 18.013], [4.087, 7.266, 16.323], [4.9, 9.112, 19.961], [9.3, 7.223, 16.318], [1.143, 0.204, 15.465], [2.422, 1.805, 19.996], [7.763, 0.817, 13.184], [7.6, 10.481, 15.123], [10.073, 9.061, 16.675], [3.009, 5.467, 16.922], [9.446, 3.965, 16.601], [5.584, 3.945, 18.397], [3.595, 1.267, 13.13], [0.137, 5.676, 16.352], [6.367, 6.95, 12.286], [3.676, 0.454, 15.165], [8.283, 2.217, 16.695], [5.659, 0.782, 13.612]]}, "structure_after_r2SCAN": {"cell_angstrom": [10.5, 10.5, 29.0], "elements": "O O O Si O O Si O O Si Si Si O O Si Si O Si O Si O Si Si Si O O Si O Si O O O Si Si O O Si O O Si O O Si O O O O O O O O O O Si O Si Si O O Si O O O O O O O O Si O O O O Hf Hf O O O O O O O O Hf Hf O O Hf O O O Hf O O O O Hf Hf O O O O Hf O Hf O O O Hf O Hf Hf O O O O O Hf Hf Hf O O O Hf Hf O O Hf O Hf O O O Hf O Hf O O O O Hf O Hf O Zr O Sc Sc O Sc O Zr O O Zr O O O Sc O Zr O O O O O", "tags": "0110111100111100010000100000110111010111101111010000110011100111100010102121122122212112121111111122221112222122121112211221221112222211211222111111111111111111111111", "positions_angstrom": [[9.99, 1.163, 5.348], [7.346, 0.277, 11.228], [4.656, 7.467, 14.08], [6.334, 0.602, 7.138], [10.356, 7.725, 9.182], [7.485, 4.979, 13.15], [8.127, 4.068, 12.031], [0.67, 9.01, 11.211], [8.33, 4.993, 7.841], [7.31, 4.896, 9.105], [0.032, 1.744, 9.259], [4.491, 8.468, 9.924], [9.014, 9.61, 9.711], [0.59, 2.781, 10.367], [10.016, 8.405, 7.729], [2.273, 7.023, 6.958], [2.165, 5.665, 6.06], [7.035, 7.475, 10.908], [5.89, 4.426, 8.424], [10.462, 2.546, 6.137], [2.137, 4.033, 8.13], [7.879, 7.685, 5.915], [3.376, 4.321, 11.824], [8.198, 4.75, 6.224], [9.816, 9.944, 7.228], [5.176, 10.099, 6.586], [4.969, 8.501, 6.808], [7.59, 0.715, 6.12], [7.972, 0.311, 9.759], [7.059, 6.41, 9.699], [8.616, 7.689, 7.352], [8.015, 7.593, 14.572], [0.567, 4.168, 11.197], [9.808, 8.466, 10.491], [2.608, 6.528, 8.483], [7.697, 4.078, 10.437], [9.007, 10.452, 5.903], [1.807, 4.285, 12.227], [3.455, 4.745, 10.262], [0.478, 1.565, 14.561], [9.554, 1.043, 13.949], [3.49, 7.952, 6.364], [4.621, 6.953, 12.554], [8.599, 7.774, 11.353], [8.941, 1.592, 9.579], [2.576, 0.178, 11.773], [8.546, 9.016, 5.151], [9.727, 4.364, 12.028], [6.987, 0.029, 8.503], [0.841, 7.789, 7.008], [8.214, 6.169, 5.381], [1.482, 3.083, 5.777], [3.925, 7.542, 11.197], [2.343, 10.088, 15.837], [6.249, 7.796, 6.07], [5.566, 3.624, 7.026], [2.26, 5.174, 9.258], [2.448, 8.551, 15.517], [1.019, 0.453, 9.498], [2.477, 4.132, 6.545], [10.492, 2.224, 7.72], [7.787, 2.6, 12.57], [6.029, 8.711, 10.511], [3.136, 9.378, 9.712], [4.138, 5.414, 12.726], [5.664, 2.043, 7.338], [4.088, 3.887, 6.397], [4.992, 8.235, 8.397], [1.836, 9.98, 10.527], [6.736, 4.058, 5.977], [0.868, 5.313, 10.079], [9.41, 3.754, 5.794], [3.238, 0.35, 21.6], [8.802, 0.386, 19.537], [1.825, 5.606, 22.084], [9.913, 5.646, 19.964], [2.267, 7.626, 17.848], [8.446, 2.108, 23.564], [8.448, 9.104, 23.565], [2.185, 5.758, 19.718], [0.71, 0.357, 21.799], [5.961, 3.858, 21.8], [0.388, 9.108, 23.611], [6.523, 5.638, 17.812], [9.742, 0.356, 23.192], [-0.22, 7.185, 18.101], [2.331, 10.417, 17.5], [1.826, 9.106, 22.085], [5.282, 5.584, 16.006], [8.447, 5.608, 23.567], [7.889, 4.012, 18.099], [9.082, 3.907, 19.694], [7.366, 2.031, 19.854], [7.554, 0.11, 17.858], [7.263, 5.785, 19.854], [0.093, 3.918, 18.096], [3.364, 7.401, 19.508], [6.608, 2.217, 17.935], [8.49, 7.351, 21.607], [3.196, 9.104, 23.558], [8.49, 0.352, 21.608], [0.388, 2.108, 23.612], [0.654, 9.037, 18.12], [2.069, 9.15, 19.879], [1.19, 5.706, 17.862], [5.962, 0.359, 21.799], [3.237, 3.854, 21.601], [0.709, 3.856, 21.796], [4.49, 7.356, 23.186], [7.772, 5.473, 16.12], [7.078, 9.108, 22.092], [1.824, 2.108, 22.084], [7.366, 9.087, 19.992], [5.636, 2.107, 23.613], [2.616, 2.786, 17.232], [9.974, 2.096, 19.773], [9.87, 9.119, 19.672], [4.489, 0.356, 23.185], [9.742, 3.856, 23.19], [0.996, 2.102, 18.158], [5.177, 9.055, 16.518], [0.711, 7.356, 21.798], [5.963, 7.358, 21.801], [4.098, 3.874, 16.626], [4.49, 3.856, 23.185], [5.636, 5.606, 23.613], [4.984, 7.005, 18.295], [6.091, 9.094, 18.379], [0.069, 2.45, 15.869], [7.076, 2.108, 22.091], [3.195, 2.105, 23.555], [3.197, 5.608, 23.556], [0.39, 5.606, 23.611], [9.742, 7.356, 23.19], [5.117, 0.699, 18.389], [8.787, 7.285, 19.595], [3.239, 7.352, 21.6], [4.059, 2.905, 12.136], [-0.234, 0.481, 17.947], [8.487, 3.855, 21.608], [7.077, 5.607, 22.093], [5.636, 9.109, 23.612], [3.426, 0.245, 19.439], [5.345, 2.259, 16.135], [5.516, 0.306, 15.525], [1.711, 2.076, 13.698], [9.035, 0.404, 16.122], [6.67, 6.222, 14.383], [7.609, 7.518, 17.804], [3.863, 7.266, 16.122], [4.607, 9.086, 19.73], [9.086, 7.19, 16.11], [0.935, 0.181, 15.316], [2.14, 1.772, 19.776], [7.582, 0.808, 13.094], [7.4, 10.419, 14.994], [9.83, 9.024, 16.481], [2.786, 5.461, 16.64], [9.186, 3.936, 16.386], [5.313, 3.927, 18.177], [3.462, 1.288, 13.055], [-0.092, 5.623, 16.11], [6.242, 6.938, 12.235], [3.481, 0.43, 15.042], [8.04, 2.185, 16.5], [5.487, 0.766, 13.506]]}, "run_times": ["melt and quench of 2 cells with the learned potential PET-MAD, 64 runs (166 atoms): 2,042 to 5,586 s each on 4 vCPUs (AMD EPYC, Intel Xeon).", "r²SCAN relaxation, 128 runs (166 atoms): 121 to 901 s each on 16 vCPUs (AMD EPYC, Intel Xeon).", "HSE06 single point, 4 runs (166 atoms): 577 to 1,641 s each on 16 vCPUs (AMD EPYC, Intel Xeon)."]}